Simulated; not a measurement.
{"formula": "Ba2CuAuP2", "space_group": "P-6m2", "property": "orbital make-up of the electronic states", "method": {"name": "r²SCAN+rVV10, with Löwdin's projections of the states", "program": "our DFT code", "known_error": "In our tests on 61 crystals, our DFT code and VASP agreed within 0.05 eV on a centre and 1 point on a share nine times in ten, but another choice of orbitals often changes a share by 10 to 60% of itself, and typically moves a centre by 0.1 eV, or by 0.3 for an early metal's d and 0.7 for a metal's p."}, "notes": ["Our DFT code projects the states on free atoms' orbitals, made orthogonal by Löwdin's method, and our own script averages over energy, so counts and shares are approximate.", "A shell's centre is the mean energy of the middle 80% of its filled states, over all its element's atoms, and its marks are the means around their 10% and 90% points. Its count includes its share of the bonds, so a formally empty shell has one too.", "Energies are from the Fermi level, and states are counted down to −12 eV, or −17 for Ba 5p and P 3p. A shell may have gaps between its marks, so its centre is a mean and needn't be a level. Weight in a distant band can pull a mark far out, and the centre too.", "Densities of states are of both spins, and are converged to about 5%, except beside narrow peaks and in dips. Those at the Fermi level are averaged over about 0.1 eV, so beside a steep edge they take in its tail.", "The rest of the states lies in shells that aren't named, such as most elements' outer s, or in no orbital, as between the atoms. Most metals' empty p shells aren't projected on, so their neighbours' counts and shares take in part of that weight.", "The empty d shell of Ba is projected on for the shares, and not for the counts.", "The d shell of Ba is wide enough to take in part of the neighbours' states, so its weight at the Fermi level can be too high.", "These states are calculated without spin–orbit coupling, which would split Au 5d and Ba 5p."], "structure": {"cell": {"a": 4.296, "c": 9.117}, "sites": [["Ba", "2g", 0, 0, 0.2455], ["Cu", "1c", "1/3", "2/3", 0], ["Au", "1f", "2/3", "1/3", 0.5], ["P", "1d", "1/3", "2/3", 0.5], ["P", "1e", "2/3", "1/3", 0]], "relaxed_in": "r²SCAN+rVV10", "starting_structure": "a calculated one from the Open Quantum Materials Database"}, "values": {"filled_shells": {"Ba 5p": {"electrons_per_atom": 6.0, "centre_eV": -13.85, "lower_mark_eV": -14.2, "upper_mark_eV": -12.8}, "Cu 3d": {"electrons_per_atom": 9.8, "centre_eV": -3.18, "lower_mark_eV": -3.9, "upper_mark_eV": -2.1}, "Au 5d": {"electrons_per_atom": 9.7, "centre_eV": -5.37, "lower_mark_eV": -6.5, "upper_mark_eV": -3.6}, "P 3p": {"electrons_per_atom": 4.6, "centre_eV": -2.97, "lower_mark_eV": -6.1, "upper_mark_eV": -1.3}}, "states_at_the_fermi_level_per_eV_per_atom": 0.13, "mean_states_per_eV_per_atom_in_ranges_from_the_fermi_level": {"−1.5 to 0 eV": 0.27, "−0.3 to 0 eV": 0.086, "0 to 0.3 eV": 0.18, "0 to 1.5 eV": 0.43}, "shares_at_the_fermi_level_percent": {"Ba 5d": 58, "P 3p": 22, "Au 5d": 7, "Cu 3d": 1, "the rest": 12}, "states_at_the_fermi_level_per_eV_per_atom_of_its_element": {"Ba 5d": 0.22, "Cu 3d": 0.008, "Au 5d": 0.052, "P 3p": 0.084}}, "ground_state": {"method": "r²SCAN+rVV10", "program": "our DFT code", "energy_above_hull_meV_per_atom": 15, "magnetic_order": "none"}, "notes_on_the_results": {"notes": ["Within 1.5 eV of the Fermi level the density of states, per eV and atom and averaged over about 0.1 eV, is highest (1.10) at the lower end of that range. Within 1.5 eV of the Fermi level it is lowest (0.066) at −0.30 eV."]}, "run_times": {"this_property": ["Our DFT code, r²SCAN+rVV10 single point with density of states, 2 runs (6 atoms, 400 k-points, 2,592-point k-mesh for the density of states): 11 to 18 s each on 16 vCPUs (AMD EPYC).", "Of these, the runs added for the analysis of the shells (methods run: r²SCAN+rVV10) used 2.9 vCPU-minutes.", "Of these, the runs added for the analysis of the Fermi level (methods run: r²SCAN+rVV10) used 4.8 vCPU-minutes.", "A calculation may also rest on runs that weren't added for it."]}}